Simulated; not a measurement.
{"film": "amorphous Ga₂O₃", "defect": "one H in an oxygen vacancy", "method": "Plane-wave PAW DFT in VASP 6.6.1, with the potentials In_d, Ga_d_GW, Zn, O and H, at 450 eV, in a periodic amorphous cell of about 72 metal atoms, made self-consistent at the one k-point (¼, ¼, ¼). Each run begins with a rough one in PBEsol, which in a charged cell gives a BRMIX warning, as it starts from neutral atoms. Every run is a single point at a structure that r²SCAN relaxed in our DFT code, in a cell that a learned potential had quenched. A defect's structure is a minimum from a search about one site. It needn't be the lowest there, nor its charge the stable one. The cell has one defect for about 100 O, and a uniform background cancels any charge. Its O are matched to the perfect film's by the least movement, which also names any vacant site, and a distance from the defect is from the nearest of that site and its H. r²SCAN and LAK are meta-GGAs, and HSE06 is a screened hybrid. A quadrupole coupling, as NMR sees it, is C_Q = eQV_zz/h, where V_zz is the largest principal value in size of the electric field gradient at the nucleus, with the atoms at rest and no spin. η is that tensor's asymmetry, from 0 to 1, and near 1 the sign of C_Q means little. Q is 2.85783 for ²H, −25.58 for ¹⁷O, 772 for ¹¹⁵In, 107 for ⁷¹Ga and 122 for ⁶⁷Zn, in mb (Pyykkö, Mol. Phys. 116, 1328, 2018), the last good to 8%. The cores are frozen, so their polarisation is left out. The atoms described are any H, any hydroxyl's O, the nearest metal to any H on metal and, where electrons are trapped, the nearby metal or pair of metals whose spheres gain most s electrons in r²SCAN. Beside an H, those must also match the metals that hold the electrons in our DFT code. If that leaves no O or no metal, the most changed one is added, which is that within 4 Å whose 1s level the defect moves most, up or down. In, Ga and Zn count as bonded to O within 2.65, 2.35 and 2.5 Å, and to H within 2.45, 2.2 and 2.25, and H to O within 1.3.", "film's_making": "The film is modelled by 8 cubic, periodic and stoichiometric cells of 180 atoms, with no surface and no hydrogen of their own. A learned potential cooled each from a melt, at 10 K/ps from 1,900 to 700 K, at no pressure. r²SCAN relaxed the cells to zero pressure, though a cube keeps a shear stress of about 1 GPa, and aged them: it put a vacancy (neutral, and +2) or a proton at each O, or a hydride beside each metal atom, relaxed, undid that and relaxed again, and kept any form that was over 0.04 eV lower with no O–O or metal–metal bond. A wider search can still find lower ones. A sputtered or ALD film isn't made so, and its structure may differ.", "known_errors": "Against PySCF's r²SCAN with all electrons in 11 small molecules, the gradients at In, Ga and Zn were on average 10 to 12% too small with the usual potentials, and 2 to 4% with semicore ones, which free the next s and p shells. With either they were about 4% too small at O, and 3% too large at H. In four cells of amorphous InGaZnO₄, semicore potentials raised In's by 10%, Ga's by 9% and Zn's by 4%. No value here is corrected for that. In five defects' cells with the usual potentials, a cutoff of 600 eV or four k-points moved an element's in r²SCAN by under 1% on average. No larger cell was tried, and no second code has repeated a film.", "lab_check": "Against seven measured couplings of Zn, Ga and O in crystalline oxides and hydroxides, r²SCAN's median miss was 20%, which misses our bar of 15%, LAK's 20% and HSE06's 18%. r²SCAN's were 20 to 26% too small at three Ga, 43% at the one Zn, and up to 17% too large at three O. With semicore potentials, which we tried afterwards, its median miss was 18%. We found none at In or H, or in a film.", "series": "Quadrupole couplings: single H atoms in oxygen vacancies in amorphous Ga₂O₃", "cell": {"name": "cell 7, site 179", "atoms_with_no_defect": "Ga72 O108", "side_Å": 12.8, "film's_density_g/cm³": 5.26}, "charge": "−1", "hydrogen_is": "H on metal", "metals_about_the_vacant_site_in_the_perfect_film": "Ga3", "atoms_within_4_Å_of_the_defect_or_described_below,_by_their_numbers_in_this_cell,_xyz_in_Å": "the vacant site: 1.73 -1.26 2.04; H 179: 0.00 0.00 0.00; Ga 36: 1.96 -0.30 2.30; Ga 48: 1.44 0.25 -0.56; Ga 65: 0.06 -1.73 2.27; O 90: 2.81 -0.45 0.60; Ga 59: 2.79 -2.34 0.06; O 156: 3.49 -0.05 3.36; O 95: 1.57 -3.52 0.95; O 99: 1.40 -1.76 -1.14; O 137: -2.50 0.65 -0.50; O 130: 1.55 2.14 0.10; Ga 0: -0.31 -2.34 -1.20; O 167: -0.39 1.85 -1.86; O 157: 0.51 -2.13 4.30; O 169: -1.26 -0.39 2.44; O 96: 1.15 1.42 2.69; O 101: 3.93 -3.10 1.45; O 123: -2.10 -2.02 -0.89; Ga 38: -2.72 0.42 1.36; O 114: -0.63 -1.22 -2.78; O 110: 2.16 0.48 -2.32; Ga 58: 2.57 -4.36 2.25; O 152: -0.90 -2.96 1.26; Ga 55: 2.13 -2.68 5.00; Ga 5: -2.21 2.17 -1.62; Ga 54: 0.92 -0.38 -3.36; O 74: 3.02 -3.87 3.98; Ga 25: 0.76 3.27 -1.08; Ga 69: -2.95 -0.62 -1.84; Ga 71: 4.98 0.28 2.34; Ga 52: -0.64 1.21 3.36; O 127: -2.07 1.97 2.32; Ga 47: 2.20 2.71 1.75; Ga 26: 3.41 0.45 5.17; O 149: 3.21 -1.31 5.69; Ga 24: 0.02 -4.65 0.91", "about_this_form": ["Its H is bonded as at charge +1, and metals nearby trap the two further electrons. Except in Ga-rich films with no In, such forms nearly always lie over their site's form at +1 in HSE06, even with the Fermi level at the conduction edge.", "The film doesn't go back once this defect is undone, so its changes include a lasting rearrangement."], "nuclei": [{"nucleus": "²H of atom 179", "is": "an H on metal", "neighbours_(and_how_many_O_each_metal_has)": "Ga at 1.56 Å (4 O); nearest O at 2.52 and 2.63 Å", "C_Q_MHz": {"r²SCAN": 0.072, "LAK": 0.075, "HSE06": 0.073}, "η": {"r²SCAN": 0.09, "LAK": 0.09, "HSE06": 0.09}}, {"nucleus": "¹⁷O of atom 99", "is": "the most changed O within 4 Å", "neighbours_(and_how_many_O_each_metal_has)": "Ga at 1.81 Å (4 O), Ga at 1.92 Å (5 O), Ga at 2.09 Å (4 O)", "from_the_defect_Å": 2.53, "in_the_perfect_film": "Ga at 1.86 Å (4 O), Ga at 1.86 Å (4 O), Ga at 1.89 Å (4 O)", "moved_from_there_Å": 1.44, "in_the_perfect_film_in_r²SCAN": {"C_Q_MHz": 5.3, "η": 0.63}, "C_Q_MHz": {"r²SCAN": -4.23, "LAK": -4.04, "HSE06": -4.36}, "η": {"r²SCAN": 0.68, "LAK": 0.63, "HSE06": 0.69}}, {"nucleus": "⁷¹Ga of atom 48", "is": "the nearest metal to an H on metal", "neighbours": "O at 1.92, 1.93, 2.00 and 2.09 Å; H at 1.56 Å; nearest metal Ga at 2.92 Å", "from_the_defect_Å": 1.56, "in_the_perfect_film": "O at 1.84, 1.86, 1.87 and 1.89 Å; nearest metal Ga at 2.99 Å", "moved_from_there_Å": 0.29, "in_the_perfect_film_in_r²SCAN": {"C_Q_MHz": -5.3, "η": 0.54}, "C_Q_MHz": {"r²SCAN": -27.3, "LAK": -27.5, "HSE06": -27.8}, "η": {"r²SCAN": 0.12, "LAK": 0.11, "HSE06": 0.1}}, {"nucleus": "⁷¹Ga of atom 36", "is": "a metal with a share of the trapped electrons", "neighbours": "O at 1.88, 1.90 and 1.94 Å; nearest metal Ga at 2.37 Å", "from_the_defect_Å": 1.02, "in_the_perfect_film": "O at 1.82, 1.84, 1.86 and 1.94 Å; nearest metal Ga at 2.91 Å", "moved_from_there_Å": 1.19, "s_electrons_gained_in_r²SCAN": 0.14, "in_the_perfect_film_in_r²SCAN": {"C_Q_MHz": 15.6, "η": 0.24}, "C_Q_MHz": {"r²SCAN": -24.9, "LAK": -26.5, "HSE06": -26.0}, "η": {"r²SCAN": 0.74, "LAK": 0.69, "HSE06": 0.73}}, {"nucleus": "⁷¹Ga of atom 65", "is": "a metal with a share of the trapped electrons", "neighbours": "O at 1.86, 1.88 and 2.12 Å; nearest metal Ga at 2.37 Å", "from_the_defect_Å": 1.75, "in_the_perfect_film": "O at 1.81, 1.83, 1.84 and 1.89 Å; nearest metal Ga at 2.90 Å", "moved_from_there_Å": 0.9, "s_electrons_gained_in_r²SCAN": 0.1, "in_the_perfect_film_in_r²SCAN": {"C_Q_MHz": 20.3, "η": 0.8}, "C_Q_MHz": {"r²SCAN": -33.7, "LAK": -35.2, "HSE06": -35.1}, "η": {"r²SCAN": 0.89, "LAK": 0.85, "HSE06": 0.88}}], "other_atoms_within_4_Å": {"columns": "the atom (and its neighbours), its distance from the defect in Å, C_Q in MHz in the perfect film in r²SCAN, the same here in r²SCAN, LAK and HSE06, and η here in r²SCAN", "rows": ["O 90 (Ga3) 1.97 6.67 3.64 3.53 3.71 0.42", "Ga 59 (5 O) 2.50 -20.1 -12.9 -12.9 -13.3 0.32", "O 156 (Ga3) 2.51 6.16 6.21 5.83 6.40 0.10", "O 95 (Ga3) 2.52 5.06 3.21 3.05 3.38 0.85", "O 137 (Ga3) 2.63 5.73 5.83 5.57 5.94 0.49", "O 130 (Ga3) 2.64 6.27 6.58 6.21 6.74 0.17", "Ga 0 (4 O) 2.65 20.1 37.4 37.8 38.7 0.62", "O 167 (Ga3) 2.65 3.20 3.60 3.48 3.64 0.27", "O 157 (Ga3) 2.71 6.92 5.85 5.49 6.03 0.39", "O 169 (Ga3) 2.77 5.02 4.64 4.39 4.83 0.46", "O 96 (Ga3) 2.81 7.38 7.06 6.69 7.21 0.49", "O 101 (Ga3) 2.93 4.74 4.22 3.91 4.37 0.88", "O 123 (Ga3) 3.05 5.71 5.97 5.62 6.17 0.18", "Ga 38 (5 O) 3.07 -11.3 -11.9 -11.8 -12.3 0.58", "O 114 (Ga3) 3.10 4.39 3.45 3.25 3.57 0.49", "O 110 (Ga3) 3.21 6.27 6.89 6.54 7.08 0.28", "Ga 58 (5 O) 3.23 -14.0 -12.6 -12.9 -13.1 0.54", "O 152 (Ga3) 3.23 4.45 4.28 4.06 4.44 0.90", "Ga 55 (4 O) 3.31 15.2 11.6 11.6 12.2 0.18", "Ga 5 (5 O) 3.50 18.9 -21.2 -21.4 -21.9 0.88", "Ga 54 (4 O) 3.50 13.5 12.7 -12.8 -13.1 0.99", "O 74 (Ga3) 3.50 6.73 6.48 6.04 6.68 0.15", "Ga 25 (5 O) 3.52 -15.0 -22.3 -22.4 -23.1 0.20", "Ga 69 (5 O) 3.53 19.6 19.8 20.1 20.4 0.06", "Ga 71 (5 O) 3.61 -20.7 -18.8 -19.0 -19.5 0.54", "Ga 52 (5 O) 3.62 13.3 12.4 12.6 13.0 0.92", "O 127 (Ga3) 3.68 4.43 4.29 -3.95 4.55 0.98", "Ga 47 (4 O) 3.90 13.9 -12.0 -12.0 -12.4 0.96", "Ga 26 (4 O, was 5 O) 3.94 18.3 15.9 15.7 16.4 0.84", "O 149 (Ga3) 3.95 3.66 5.16 4.75 5.37 0.25", "Ga 24 (6 O) 3.96 18.4 15.6 15.9 16.0 0.79"]}, "run_times": ["r²SCAN ground state, with core levels and field gradients, in VASP, 2 runs (180 atoms): 570 to 1,113 s each on 16 vCPUs (AMD EPYC, Intel Xeon).", "LAK ground state, with core levels and field gradients, in VASP (180 atoms): 810 s on 16 vCPUs (AMD EPYC).", "HSE06 ground state, with core levels and field gradients, in VASP (180 atoms): 2,608 s on 16 vCPUs (AMD EPYC)."]}